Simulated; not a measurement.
{"material": "amorphous SiO₂/largely crystalline HfO₂ with an oxide layer of 50% Mo and 50% Zr", "family": "dipole layers between amorphous silica and largely crystalline hafnia", "design": {"dopant": "Zr", "codopant": "Mo", "share": 50}, "added_cations_1e14_per_cm2": {"Mo": 3.63, "Zr": 3.63}, "method": "Learned potentials made this structure. NEP89 quenched the two films, and PET-MAD relaxed them, and then, with every mass set to 25 u, melted the middle of the stack at 5000 K, held it at 3200 K for 4.5 ps, cooled it to 1400 K in 9 ps and then to 100 K, and relaxed it. r²SCAN at 500 eV (PAW, Γ point, dipole correction) then relaxed it for up to 12 steps, towards 0.12 eV/Å. Atoms tagged 0 stayed where the potentials put them, and those tagged 2 moved as one body. The undoped stacks' and crystalline oxides' values were calculated beforehand in the DFT code, with the same PAW files. A threshold shift is the vacuum step of a blank, which is the same stack with a layer of HfO₂, less this stack's.", "check_against_measurements": "This method missed its check: for six elements, differences between mean shifts were 0.32 V off, where 0.25 was allowed and predicting no change gives 0.44. That supports a large change's direction, and not its size. The other quantities are unchecked. No measured shift was compared for Mo. No measured shift was compared for Zr.", "limits": "There is no silicon channel, gate metal or fixed charge, and the layer was put at the interface by hand. The potentials have no explicit long-range electrostatics. PET-MAD's energies favour large dipoles more than r²SCAN's do, so it probably exaggerates differences between layers. The slab's free faces can set its gap. The melt's height is fixed by an assumed volume for each oxide, which the added thickness mostly repeats.", "note": "This is one small glass. Its step scatters from glass to glass by 0.6 to 1.2 V, depending on the layer, so only the mean of many is a prediction. A state's shares are as the DFT code divides it among the atoms, and another division would give other shares.", "zero_of_the_shifts": "The blank only adds HfO₂ to HfO₂, which should shift nothing, yet its vacuum step lies 0.26 ± 0.05 V from that of the stack with no layer, for an unknown cause. So the zero of these shifts is unsure by about that much, and those from the blank were mostly more negative than the measured ones. This layer's mean shift is negative from the blank and positive from the stack with no layer, so the calculation doesn't show which way it moves a threshold.", "threshold_shift_of_all_cells_V": {"mean": -0.153, "standard_error": 0.071, "cells": 123, "mean_from_the_stack_with_no_layer": 0.115}, "r2SCAN": {"vacuum_step_hafnia_less_silica_eV": -1.375, "slab_gap_eV": 2.835, "highest_filled_state_shares": {"Si": 0.0, "O": 0.94, "Hf": 0.03, "Mo": 0.02, "Zr": 0.01}, "lowest_empty_state_shares": {"Si": 0.0, "O": 0.39, "Hf": 0.03, "Mo": 0.57, "Zr": 0.02}, "threshold_shift_V": -0.017, "largest_force_left_eV_per_angstrom": 0.09, "dopants": {"Mo": {"effective_coordination_number": 4.07, "oxygen_bond_angstrom": 1.792, "share_of_its_oxygens_on_Si": 0.0, "share_of_its_oxygens_on_Hf": 0.56}, "Zr": {"effective_coordination_number": 6.11, "oxygen_bond_angstrom": 2.122, "share_of_its_oxygens_on_Si": 0.0, "share_of_its_oxygens_on_Hf": 0.82}}, "Si_O_Si_bridges": 48, "oxygens_on_one_Si": 0, "O_O_bonds": 0}, "structure_from_the_learned_potentials": {"cell_angstrom": [10.5, 10.5, 30.0], "elements": "Si O O O O O O O O O Si Si O Si O O O O O Si O O Si Si Si O O Si O O O O O Si Si Si Si O O O Si O Si O O Si O Si O O O O O O O Si Si O O Si O Si Si O O Si O O O O O Si Hf Hf O Hf Hf O O O Hf O Hf O O O O O O O O O O O Hf Hf O O O O O O O O O O O Hf O O O Hf O Hf Hf O Hf O O Hf O Hf Hf O O Hf O O Hf O O Hf Hf O Hf O O O Hf O Hf O O Hf O Mo O Mo O O O O O Mo O O Zr Mo O O O O Zr O O Zr O O O O Zr O", "tags": "0100100000001111101000011001101000111101010101101010101100100110000111101112121222122222222111221122211212211212121112121222111221112121111212211111111111111111111111111111", "positions_angstrom": [[1.001, 0.464, 6.239], [0.77, 9.341, 10.038], [0.733, 9.462, 5.613], [10.414, 1.648, 5.898], [2.714, 9.003, 11.869], [9.079, 9.995, 8.577], [3.467, 5.588, 7.452], [7.79, 6.24, 5.251], [2.524, 7.428, 5.626], [0.857, 7.606, 7.564], [3.625, 1.691, 6.703], [9.263, 5.832, 5.834], [9.131, 1.899, 12.307], [4.182, 9.578, 11.601], [6.29, 1.992, 12.327], [7.599, 4.107, 12.163], [7.32, 6.664, 11.583], [1.061, 4.887, 7.801], [0.55, 0.101, 12.271], [0.24, 6.236, 8.194], [2.949, 3.075, 7.19], [9.174, 3.035, 7.931], [0.988, 7.881, 5.962], [8.157, 5.324, 11.272], [2.35, 3.782, 11.239], [4.939, 6.402, 5.303], [7.831, 2.153, 5.873], [0.063, 1.519, 11.573], [0.325, 6.419, 9.775], [4.55, 7.909, 7.383], [4.899, 1.864, 10.1], [6.599, 3.22, 7.931], [0.977, 0.293, 7.845], [2.572, 4.368, 8.064], [7.707, 2.55, 11.767], [0.046, 10.439, 9.099], [0.519, 6.239, 11.373], [7.417, 9.027, 10.433], [10.41, 6.859, 5.242], [5.33, 8.485, 12.003], [3.802, 6.824, 6.418], [7.776, 2.352, 10.154], [9.294, 2.764, 6.307], [8.078, 4.832, 9.695], [5.089, 1.95, 6.035], [6.414, 7.845, 10.972], [2.678, 3.966, 9.643], [7.906, 3.385, 8.908], [1.179, 2.701, 11.662], [3.947, 0.714, 7.936], [4.194, 0.551, 12.292], [9.305, 6.053, 7.458], [10.353, 1.267, 10.001], [6.349, 5.993, 7.413], [1.792, 5.257, 11.712], [4.768, 1.959, 11.719], [7.565, 9.588, 8.907], [6.233, 4.165, 5.476], [0.562, 7.716, 12.057], [6.339, 5.727, 5.807], [6.504, 0.295, 8.681], [4.97, 0.554, 9.152], [1.136, 9.178, 11.619], [2.498, 0.951, 5.791], [7.126, 8.416, 7.888], [6.422, 2.822, 6.344], [9.533, 4.225, 5.582], [9.662, 5.507, 11.832], [5.648, 7.181, 9.698], [3.726, 3.212, 11.962], [4.431, 9.793, 10.006], [5.906, 7.376, 8.118], [2.078, 8.208, 20.684], [0.042, 0.06, 19.163], [0.988, 9.469, 14.695], [8.872, 6.997, 24.33], [8.68, 8.118, 20.64], [1.868, 8.251, 22.745], [3.141, 5.869, 17.696], [1.872, 0.277, 22.94], [3.621, 9.664, 23.229], [5.371, 8.252, 22.747], [7.136, 0.255, 19.262], [0.124, 5.847, 24.753], [3.621, 3.04, 24.7], [8.871, 5.525, 22.944], [0.121, 8.287, 24.702], [5.37, 3.001, 22.744], [7.117, 3.039, 24.7], [7.12, 8.29, 24.705], [3.622, 0.6, 24.754], [2.434, 7.355, 15.74], [3.89, 7.683, 19.076], [7.169, 1.65, 20.747], [3.621, 4.412, 23.229], [0.121, 9.662, 23.232], [3.634, 1.678, 20.342], [5.33, 9.87, 19.305], [0.122, 3.039, 24.698], [7.12, 0.6, 24.758], [1.872, 3.002, 22.744], [0.133, 4.039, 20.999], [8.928, 1.522, 18.643], [3.622, 5.85, 24.756], [0.079, 9.058, 20.965], [8.87, 8.252, 22.747], [5.373, 0.276, 22.94], [0.204, 5.476, 18.954], [1.853, 9.633, 19.238], [5.37, 5.526, 22.94], [7.087, 9.413, 21.101], [7.121, 9.662, 23.234], [8.931, 4.049, 18.912], [1.873, 6.997, 24.327], [5.214, 8.284, 20.643], [9.112, 6.328, 19.932], [0.638, 8.061, 16.137], [8.87, 0.275, 22.945], [4.008, 3.792, 16.461], [5.372, 1.747, 24.327], [1.55, 6.374, 20.142], [8.871, 1.748, 24.329], [5.371, 6.997, 24.33], [7.12, 5.851, 24.754], [0.323, 4.255, 17.267], [3.543, 0.193, 18.795], [5.285, 7.281, 16.459], [0.122, 0.6, 24.754], [1.872, 1.749, 24.327], [3.783, 6.889, 21.268], [6.744, 7.063, 20.065], [7.283, 5.34, 19.168], [7.12, 4.413, 23.229], [3.59, 9.527, 21.16], [0.122, 4.413, 23.228], [0.11, 9.95, 17.116], [0.652, 2.128, 16.089], [3.59, 4.061, 21.152], [8.945, 2.771, 20.585], [1.874, 5.527, 22.937], [1.809, 2.686, 20.614], [3.617, 8.291, 24.699], [8.87, 3.001, 22.745], [2.059, 3.019, 17.276], [5.851, 1.79, 15.645], [3.727, 7.546, 17.04], [6.926, 3.674, 17.249], [5.36, 2.753, 16.981], [8.745, 4.294, 15.378], [3.629, 1.63, 17.382], [3.534, 9.371, 17.196], [2.06, 4.044, 19.099], [6.868, 10.216, 17.206], [8.312, 6.017, 15.592], [5.758, 1.879, 18.677], [0.308, 7.089, 17.843], [3.499, 5.613, 19.677], [7.274, 0.071, 15.523], [7.075, 6.405, 14.53], [1.458, 1.638, 18.701], [6.139, 10.042, 14.397], [9.78, 6.976, 15.145], [5.357, 2.899, 20.56], [8.76, 9.468, 19.167], [5.329, 4.559, 19.261], [10.412, 0.38, 15.351], [7.243, 4.198, 20.987], [7.842, 6.206, 17.336], [8.714, 9.589, 15.101], [0.05, 1.434, 20.778], [9.169, 3.049, 16.992], [8.54, 1.571, 15.626]]}, "structure_after_r2SCAN": {"cell_angstrom": [10.5, 10.5, 30.0], "elements": "Si O O O O O O O O O Si Si O Si O O O O O Si O O Si Si Si O O Si O O O O O Si Si Si Si O O O Si O Si O O Si O Si O O O O O O O Si Si O O Si O Si Si O O Si O O O O O Si Hf Hf O Hf Hf O O O Hf O Hf O O O O O O O O O O O Hf Hf O O O O O O O O O O O Hf O O O Hf O Hf Hf O Hf O O Hf O Hf Hf O O Hf O O Hf O O Hf Hf O Hf O O O Hf O Hf O O Hf O Mo O Mo O O O O O Mo O O Zr Mo O O O O Zr O O Zr O O O O Zr O", "tags": "0100100000001111101000011001101000111101010101101010101100100110000111101112121222122222222111221122211212211212121112121222111221112121111212211111111111111111111111111111", "positions_angstrom": [[1.001, 0.464, 6.239], [0.726, 9.329, 10.061], [0.733, 9.462, 5.613], [10.414, 1.648, 5.898], [2.741, 8.93, 11.703], [9.079, 9.995, 8.577], [3.467, 5.588, 7.452], [7.79, 6.24, 5.251], [2.524, 7.428, 5.626], [0.857, 7.606, 7.564], [3.625, 1.691, 6.703], [9.263, 5.832, 5.834], [9.116, 1.832, 12.28], [4.208, 9.533, 11.564], [6.283, 1.934, 12.296], [7.592, 4.049, 12.142], [7.339, 6.639, 11.578], [1.061, 4.887, 7.801], [0.624, 0.073, 12.356], [0.24, 6.236, 8.194], [2.949, 3.075, 7.19], [9.174, 3.035, 7.931], [0.988, 7.881, 5.962], [8.158, 5.286, 11.286], [2.354, 3.758, 11.239], [4.939, 6.402, 5.303], [7.831, 2.153, 5.873], [0.072, 1.495, 11.608], [0.314, 6.406, 9.774], [4.55, 7.909, 7.383], [4.87, 1.85, 10.096], [6.599, 3.22, 7.931], [0.977, 0.293, 7.845], [2.572, 4.368, 8.064], [7.702, 2.496, 11.741], [0.045, 10.429, 9.1], [0.516, 6.199, 11.366], [7.43, 9.016, 10.429], [10.41, 6.859, 5.242], [5.348, 8.457, 12.0], [3.802, 6.824, 6.418], [7.779, 2.323, 10.128], [9.294, 2.764, 6.307], [8.081, 4.818, 9.701], [5.089, 1.95, 6.035], [6.441, 7.826, 10.972], [2.676, 3.947, 9.643], [7.906, 3.385, 8.908], [1.187, 2.674, 11.679], [3.947, 0.714, 7.936], [4.176, 0.504, 12.281], [9.305, 6.053, 7.458], [10.388, 1.233, 10.04], [6.349, 5.993, 7.413], [1.796, 5.229, 11.71], [4.758, 1.92, 11.711], [7.565, 9.588, 8.907], [6.233, 4.165, 5.476], [0.549, 7.676, 12.038], [6.339, 5.727, 5.807], [6.504, 0.295, 8.681], [4.975, 0.549, 9.142], [1.16, 9.116, 11.614], [2.498, 0.951, 5.791], [7.126, 8.416, 7.888], [6.422, 2.822, 6.344], [9.533, 4.225, 5.582], [9.677, 5.439, 11.823], [5.667, 7.169, 9.697], [3.72, 3.175, 11.969], [4.488, 9.771, 9.984], [5.906, 7.376, 8.118], [3.119, 7.634, 20.329], [1.088, -0.506, 18.779], [1.87, 8.929, 14.253], [9.924, 6.406, 23.971], [9.73, 7.557, 20.278], [2.921, 7.66, 22.387], [4.128, 5.389, 17.335], [2.924, -0.314, 22.582], [4.673, 9.073, 22.871], [6.423, 7.661, 22.389], [8.195, -0.295, 18.912], [1.177, 5.256, 24.395], [4.673, 2.45, 24.342], [9.924, 4.934, 22.585], [1.174, 7.696, 24.344], [6.422, 2.41, 22.386], [8.169, 2.448, 24.341], [8.173, 7.699, 24.346], [4.675, 0.01, 24.395], [3.435, 6.957, 15.387], [4.953, 7.15, 18.714], [8.241, 1.07, 20.421], [4.674, 3.821, 22.871], [1.174, 9.071, 22.873], [4.697, 1.122, 20.0], [6.381, 9.356, 18.986], [1.174, 2.448, 24.34], [8.173, 0.009, 24.4], [2.924, 2.411, 22.386], [1.192, 3.47, 20.638], [9.978, 0.983, 18.3], [4.674, 5.259, 24.398], [1.124, 8.489, 20.612], [9.923, 7.661, 22.389], [6.426, -0.315, 22.581], [1.251, 4.917, 18.598], [2.871, 9.021, 18.842], [6.422, 4.935, 22.582], [8.143, 8.838, 20.747], [8.173, 9.071, 22.875], [9.982, 3.5, 18.57], [2.925, 6.406, 23.969], [6.274, 7.728, 20.278], [10.159, 5.766, 19.58], [1.609, 7.588, 15.796], [9.923, -0.316, 22.586], [5.021, 3.28, 16.156], [6.424, 1.156, 23.969], [2.599, 5.81, 19.772], [9.923, 1.157, 23.971], [6.423, 6.406, 23.971], [8.172, 5.26, 24.395], [1.383, 3.666, 16.939], [4.567, -0.39, 18.473], [6.274, 6.711, 16.048], [1.174, 0.009, 24.396], [2.925, 1.158, 23.969], [4.834, 6.326, 20.893], [7.791, 6.505, 19.694], [8.324, 4.78, 18.81], [8.172, 3.822, 22.87], [4.623, 8.963, 20.789], [1.175, 3.822, 22.87], [1.114, 9.437, 16.711], [1.702, 1.556, 15.729], [4.638, 3.506, 20.795], [10.001, 2.199, 20.23], [2.926, 4.936, 22.579], [2.871, 2.123, 20.254], [4.67, 7.7, 24.341], [9.923, 2.41, 22.387], [3.113, 2.432, 16.918], [6.908, 1.346, 15.342], [4.748, 7.038, 16.671], [7.976, 3.22, 16.931], [6.4, 2.28, 16.694], [9.814, 3.814, 15.078], [4.742, 1.115, 17.111], [4.655, 8.875, 16.847], [3.136, 3.468, 18.729], [7.873, 9.686, 16.849], [9.317, 5.522, 15.286], [6.885, 1.384, 18.346], [1.318, 6.511, 17.451], [4.549, 5.063, 19.304], [8.238, -0.397, 15.173], [8.039, 5.856, 14.255], [2.542, 1.044, 18.347], [7.076, 9.626, 14.048], [10.734, 6.524, 14.793], [6.41, 2.338, 20.214], [9.808, 8.904, 18.799], [6.357, 3.988, 18.889], [11.372, -0.099, 14.897], [8.279, 3.629, 20.622], [8.858, 5.742, 17.021], [9.646, 9.116, 14.7], [1.107, 0.866, 20.406], [10.204, 2.522, 16.651], [9.552, 1.073, 15.297]]}, "run_times": ["melt and quench of 2 cells with the learned potential PET-MAD, 64 runs (172 atoms): 2,144 to 6,633 s each on 4 vCPUs (AMD EPYC, Intel Xeon).", "r²SCAN relaxation, 127 runs (172 atoms): 118 to 975 s each on 16 vCPUs (AMD EPYC, Intel Xeon).", "HSE06 single point, 4 runs (172 atoms): 532 to 841 s each on 16 vCPUs (AMD EPYC)."]}